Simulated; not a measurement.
{"property": "adsorption energy", "adsorbate": "Htfac", "adsorbate_name": "trifluoroacetylacetone (enol)", "adsorbate_formula": "C5H5F3O2", "surface": "bare NiSi(010), in the setting Pnma, whose b is the shortest axis", "series": ["Adsorption of the β-diketones on bare NiSi(010), in the setting Pnma, whose b is the shortest axis, changing the end groups", "Adsorption of Htfac on bare silicides and aluminides, changing the compound"], "definition": "The energy of the slab with one adsorbate, less those of the relaxed clean slab and the free adsorbate, so that a negative one means binding. It has no zero-point, thermal or spin–orbit term.", "method": "Plane-wave PAW DFT, with a dipole correction and Gaussian smearing of 0.2 eV, extrapolated to none. r²SCAN+rVV10 relaxed the slabs at a cutoff of 570 eV with a shifted 2×2 mesh, and their energies are single points with a shifted 3×3 mesh. rev-vdW-DF2 and vdW-DF2 each relaxed the lowest structure and its references again, with no search of its own (so a looser form may be lower in it) and with the slab scaled to its own lattice, at 510 eV (570 for vdW-DF2). The free adsorbate is in a box, at Γ with 0.01 eV of smearing, relaxed from a conformer that the learned potential OrbMol chose. The DFT code's cutoffs are the middle of a smooth edge, and its single points have its search for lower electronic states. The slab's runs have no spin.", "slab": "The slab was cut from the bulk crystal, with 5 atomic layers. The lowest 2 are held at the bulk's places. Its cell has 40 Ni and 40 Si, and one adsorbate on one side, which is 0.89 per nm².", "search": "The learned potential PET-MAD with D3 and another learned potential proposed poses from 240 starts and 48 further moves. DFT took a few steps in 10 trials, and went on to relax 2. The search was for the whole molecule, and didn't look for its reactions, whose products may lie much lower. Starts were put in contact, so a barrier may lie between the gas and a structure here.", "known_errors": "This sort of face wasn't checked against measurements. On others r²SCAN+rVV10 mostly bound small adsorbates too strongly, with mean errors of 23% for atoms, radicals and CO on bare metals, 31% for other molecules there and 41% on bare conducting compounds. Against the RPA on its own structures, on Cu, Ru, Mo and TiN, r²SCAN+rVV10 bound molecules more strongly by 0.42 eV on average (44%, in 38 cases), and atoms and radicals by 0.45 eV (12%, in 17). rev-vdW-DF2 did so by 21% and 13%. In 70 random cases, two searches that were at least as thorough as this one differed by over 0.05 eV in five (by up to 1.2 eV, or about 50%), and in a sixth only one of them found a minimum with the molecule whole. So a lower structure is missed in a few per cent or more. In 25 cases, 1.3 to 2 times the area moved the energy by 0.02 eV on average (1%), and 0.19 at most. On ten metallic faces two more held layers moved CO's and O's energies by 0.06 eV on average (2%), and by 0.13 at most.", "notes": ["This five-layer slab takes a (1×2) distortion of up to 0.5 Å, which is calculated and not a measured one, and an adsorbate can change it.", "The energies here count from a higher, metastable form.", "Relaxed again without the slab, the molecule ended 0.06 eV below its first form in r²SCAN+rVV10, and the energies count from that lower one, which needn't be the lower in the other functionals."], "doubts": ["Some of these results are doubtful; see the notes after them."], "adsorption_energy_eV": {"r²SCAN+rVV10": -2.9, "rev-vdW-DF2": -2.44, "vdW-DF2": -1.44}, "agreement": "The 3 functionals agree on the sign. They span 1.46 eV, or 50% of r²SCAN+rVV10's value.", "in_r²SCAN+rVV10": {"geometry": {"about": "A bond here is a distance within 0.4 Å of the sum of two covalent radii, or 0.3 Å with H.", "binding": "2 of its O are each bonded to 1 Si of the surface; 2 of its C are each bonded to 1 Ni of the surface; 1 of its C is bonded to 1 Si of the surface. Within the adsorbate 1 O–H bond opened and 1 O–H bond formed.", "bonds_to_the_surface": {"adsorbate O (which had bonds to 1 C and 1 H) to surface Si": {"ang": [1.71], "bond_index_ICOBI": [0.63]}, "adsorbate C (which had bonds to 2 C and 1 O) to surface Ni": {"ang": [2.05], "bond_index_ICOBI": [0.28]}, "adsorbate C (which had bonds to 2 C and 1 H) to surface Ni": {"ang": [2.12], "bond_index_ICOBI": [0.29]}, "adsorbate O (which had bonds to 1 C) to surface Si": {"ang": [1.91], "bond_index_ICOBI": [0.43]}, "adsorbate C (which had bonds to 2 C and 1 O) to surface Si": {"ang": [2.08], "bond_index_ICOBI": [0.7]}}, "height_of_its_lowest_O_over_the_outermost_Ni_and_Si_ang": 1.5, "largest_move_in_the_slab_but_for_H_ang": {"Si": 0.31}, "shortest_distance_to_its_periodic_images_ang": 4.94}, "parts_of_the_energy_eV": {"straining_the_slab": 0.47, "straining_the_adsorbate": 3.37, "between_its_periodic_images_without_the_slab": -0.02, "joining_the_two_in_those_shapes": -6.72}, "rVV10's_term_within_the_whole_eV": -0.67, "bader_charges_e": {"net_on_the_adsorbate's_atoms": -1.73, "at_its_closest_bonds_before_and_after": {"adsorbate O (which had bonds to 1 C and 1 H)": [-1.16, -1.36], "adsorbate C (which had bonds to 2 C and 1 H)": [-0.03, -0.1], "surface Ni": [-0.53, -0.23], "adsorbate O (which had bonds to 1 C)": [-1.19, -1.27]}}, "dipole_of_the_free_adsorbate_debye": 4.19, "work_function_clean_and_covered_eV": [4.81, 4.44], "d_band_centre_of_the_clean_site_from_the_fermi_level_eV": {"Ni": -1.97}, "other_relaxed_structures": [{"binding": "1 of its O is bonded to 1 Si of the surface; 1 of its C is bonded to 1 Si of the surface; 1 of its O is bonded to 1 Ni of the surface.", "closest_bonds": ["adsorbate O (which had bonds to 1 C) to surface Si, 1.70 Å", "adsorbate C (which had bonds to 2 C and 1 O) to surface Si, 1.98 Å"], "energy_from_the_same_zero_eV": -2.62}], "structure": {"about": "In Å, from the slab's nearest atom, with z along the outward normal.", "cell_ang": [[10.179, 0.0, 0.0], [0.0, 11.095, 0.0], [0.0, 0.0, 28.0]], "adsorbate": ["C 2.11 4.25 2.98", "C 1.39 3.33 2.05", "O 2.18 2.13 1.77", "C 0.00 3.26 1.91", "C -0.84 2.03 1.65", "O 0.01 0.89 1.47", "C -1.65 1.70 2.91", "F -2.48 2.72 3.22", "F -2.40 0.60 2.72", "F -0.87 1.48 3.98", "H 3.12 4.46 2.62", "H 1.57 5.19 3.06", "H 2.18 3.78 3.97", "H -0.54 4.06 2.39", "H 1.48 1.39 1.75"], "nearest_atoms_of_the_slab": ["Si 0.00 0.00 0.00", "Si 2.60 2.60 -0.03", "Ni 0.93 4.13 0.21", "Si -2.16 2.53 0.12", "Ni 3.57 4.71 -0.18", "Ni -1.53 4.85 -0.16", "Ni 1.09 1.59 -1.50", "Ni -1.43 0.99 -1.50", "Ni -1.61 -1.57 -0.03", "Si -0.47 3.26 -1.49", "Si 0.22 6.38 -0.06", "Ni 0.96 -2.19 -0.12", "Ni 3.64 0.98 -1.37", "Si -4.93 -0.05 0.04", "Ni -3.99 3.96 -0.01", "Si 1.98 -0.60 -1.43", "Si 5.37 6.16 -0.05"]}}, "as_the_other_functionals_relaxed_it": {"rev-vdW-DF2": {"lattice_longer_by_percent": 0.9, "binding": "2 of its O are each bonded to 1 Si of the surface; 2 of its C are each bonded to 1 Ni of the surface; 1 of its C is bonded to 1 Si of the surface. Within the adsorbate 1 O–H bond opened and 1 O–H bond formed. Within the slab 1 Ni–Si bond formed.", "bond_from_its_O_to_Si_ang": 1.73, "clean_slab's_largest_move_from_r²SCAN+rVV10's_scaled_one_ang": 0.5}, "vdW-DF2": {"lattice_longer_by_percent": 4.0, "binding": "1 of its O is bonded to 1 Si of the surface; 1 of its C is bonded to 1 Si of the surface. Within the adsorbate 1 O–H bond opened and 1 O–H bond formed.", "bond_from_its_O_to_Si_ang": 1.71, "clean_slab's_largest_move_from_r²SCAN+rVV10's_scaled_one_ang": 0.5}}, "orbital_levels_from_the_vacuum_eV": {"about": "An empty level within 1.2 eV of the vacuum is left out.", "r²SCAN+rVV10": {"free_adsorbate": {"highest_filled": -6.84, "lowest_empty": -3.04}}}, "notes_on_the_results": {"doubts": ["In rev-vdW-DF2 an atom of the slab far from the adsorbate moved by 0.3 Å, so that value may depend on the size of the cell, and compare two forms of the slab."]}, "runs_below": "They are those on the slab with its adsorbate, and any that ran out of memory. The references' had like inputs, and are left out with their warnings. The first steps were stopped after six on purpose, which the DFT code can call a failure.", "run_times": ["relaxations with a learned potential, and not DFT (95 atoms): 57 s on one shared H100.", "search for poses with the learned potential PET-MAD-S 1.6.0 and D3 (95 atoms): 1,198 s on 16 vCPUs (AMD EPYC).", "r²SCAN+rVV10 first steps from several poses in the DFT code, 3 runs (95 atoms): 458 to 1,128 s each on 8 vCPUs (Intel Xeon).", "r²SCAN+rVV10 relaxation (95 atoms): 221 s on 8 vCPUs (Intel Xeon).", "run in the DFT code that needed more memory: 1,136 s on 8 vCPUs (Intel Xeon).", "r²SCAN+rVV10 single point (95 atoms): 1,008 s on 16 vCPUs (Intel Xeon).", "r²SCAN+rVV10 single point (95 atoms): 731 s on 8 vCPUs (Intel Xeon).", "rev-vdW-DF2 relaxation (95 atoms): 277 s on 8 vCPUs (AMD EPYC).", "rev-vdW-DF2 single point (95 atoms): 107 s on 8 vCPUs (AMD EPYC).", "vdW-DF2 relaxation (95 atoms): 1,143 s on 8 vCPUs (Intel Xeon).", "vdW-DF2 single point (95 atoms): 201 s on 8 vCPUs (Intel Xeon)."]}